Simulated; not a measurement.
{"material": "amorphous B₀.₈Nb₀.₂O₁.₇ on Si", "family": "amorphous insulators on silicon, germanium and other cubic channels", "design": {"channel": "Si", "host": "B", "guest": "Nb", "share": 0.2, "nitrogen": 0}, "what": "one periodic stack of amorphous B₀.₈Nb₀.₂O₁.₇ and Si(001), with two interfaces", "formula": "Nb10B40O101Si88", "method": "A stack is periodic, with two abrupt interfaces on Si(001), and has no native oxide, interlayer, hydrogen or fixed charge. The insulator has just enough extra anions to take the electrons of the faces' cut bonds. The insulator was melted and quenched between the faces by the learned potential PET-MAD, with every mass set to 25 u, under restraints that keep the channel whole, its back bonds free of anions, the anions apart and the film unpolarised. Then r²SCAN relaxed it for up to about eight steps at one k-point, with the channel's inner planes held, and lined up the two sides by the potentials at their atoms. The insulator's edges are medians over 6 cells of the glass alone, which PET-MAD quenched and r²SCAN relaxed. They are from PBE0 with 1/ε∞ of exact exchange, in one snapshot of PET-MAD's zero-point and 300 K vibrations. The channel's edges are HSE06's at r²SCAN's lattice, with the valence edge raised as spin–orbit coupling raises r²SCAN's. The code is our DFT code, but for the channel's lattice and spin–orbit shift and the glass's ε∞, which are VASP's.", "check_against_measurements": {"summary": "This method failed its check, against internal photoemission from one group on 12 channels and photoemission from seven groups on silicon. Between channels, a change in the insulator's conduction edge over the channel's valence edge was 0.68 eV off (root mean square), where 0.5 was allowed and predicting no change gives 0.70. A change of insulator was 0.69 eV off for electrons, against 0.64, and 0.87 for holes, against 0.92. Without silica, both were about twice as far off as predicting no change. Against internal photoemission, the conduction edges of insulators other than silica lay 0.5 eV too low on silicon, on average, and 0.5 eV too high on germanium. Barriers for holes were 0.7 eV too high on average, and Al₂O₃'s and HfO₂'s on silicon 0.9 to 2.3 eV too high. Nine of the alloy channels weren't compared, SiGe among them. The channel's gap, which the barrier for electrons subtracts, is unchecked, as are the density, the permittivity and the bonds.", "properties": {}}, "caveats": ["The potential feels no long-range field, and it sets where the ions near the interface end up, and so the interface's dipole. Melting eight pairs again in r²SCAN moved their mean barriers by up to 0.7 eV, and the standard errors leave that out.", "A stack has a gap if r²SCAN gives it over 0.3 eV at its one k-point. The others are averaged in, and the mean is unsound if they are the majority.", "By our own rule, a cell is partly crystallised if its cations' strongest Bragg peak is over half a perfect crystal's. Glassy ones have 0.15 to 0.4 of it, and some lie between.", "The hybrid's gaps of these glasses can miss those of real films by about 2 eV either way. Silica's is 9.9 eV against a measured 8.9 (Afanas'ev and Stesmans, 2000)."], "this_stack": {"electron_barrier_ev": null, "hole_barrier_ev": null, "r2scan_gap_at_one_k_point_ev": 0.027}, "mean_of_all_stacks": {"electron_barrier_ev": null, "hole_barrier_ev": null, "percent_with_a_gap": 30.0}, "partly_crystallised": false, "strongest_bragg_peak_of_the_cations": 0.153, "mean_atom_of_the_channel_faces": {"bonds_to_insulator_anions": 2.062, "bonds_to_insulator_cations": 0.0, "bonds_along_the_face": 0.0, "share_with_under_four_bonds": 0.0}, "largest_force_left_ev_angstrom": 0.15, "quench_ps": 14.1, "structure_from_learned_potential": {"lattice_angstrom": [[10.88, 0.0, 0.0], [0.0, 10.88, 0.0], [0.0, 0.0, 35.918]], "sites_fractional": [["Si", 0.9972, 0.0027, 0.3833], ["Si", 0.214, 0.2194, 0.3788], ["Si", 0.9686, 0.4673, 0.3777], ["Si", 0.2813, 0.7695, 0.3795], ["Si", 0.4813, 0.979, 0.379], ["Si", 0.7658, 0.2638, 0.3745], ["Si", 0.5068, 0.496, 0.3806], ["Si", 0.778, 0.7872, 0.375], ["Si", 0.1212, 0.3716, 0.341], ["Si", 0.371, 0.1238, 0.3428], ["Si", 0.1262, 0.8753, 0.3446], ["Si", 0.3835, 0.6257, 0.342], ["Si", 0.6246, 0.3759, 0.3393], ["Si", 0.8805, 0.1213, 0.3406], ["Si", 0.6244, 0.8802, 0.3393], ["Si", 0.874, 0.6243, 0.3415], ["Si", 0.9998, 0.2489, 0.3023], ["Si", 0.2481, 0.9979, 0.3041], ["Si", 0.0045, 0.7494, 0.3046], ["Si", 0.2506, 0.5013, 0.3048], ["Si", 0.497, 0.2476, 0.3038], ["Si", 0.7507, 0.0038, 0.3025], ["Si", 0.5023, 0.7498, 0.3027], ["Si", 0.7495, 0.5025, 0.3026], ["Si", 0.125, 0.125, 0.265], ["Si", 0.375, 0.375, 0.265], ["Si", 0.125, 0.625, 0.265], ["Si", 0.375, 0.875, 0.265], ["Si", 0.625, 0.125, 0.265], ["Si", 0.875, 0.375, 0.265], ["Si", 0.625, 0.625, 0.265], ["Si", 0.875, 0.875, 0.265], ["Si", 0.0, 0.0, 0.2272], ["Si", 0.25, 0.25, 0.2272], ["Si", 0.0, 0.5, 0.2272], ["Si", 0.25, 0.75, 0.2272], ["Si", 0.5, 0.0, 0.2272], ["Si", 0.75, 0.25, 0.2272], ["Si", 0.5, 0.5, 0.2272], ["Si", 0.75, 0.75, 0.2272], ["Si", 0.125, 0.375, 0.1893], ["Si", 0.375, 0.125, 0.1893], ["Si", 0.125, 0.875, 0.1893], ["Si", 0.375, 0.625, 0.1893], ["Si", 0.625, 0.375, 0.1893], ["Si", 0.875, 0.125, 0.1893], ["Si", 0.625, 0.875, 0.1893], ["Si", 0.875, 0.625, 0.1893], ["Si", 0.0, 0.25, 0.1515], ["Si", 0.25, 0.0, 0.1515], ["Si", 0.0, 0.75, 0.1515], ["Si", 0.25, 0.5, 0.1515], ["Si", 0.5, 0.25, 0.1515], ["Si", 0.75, 0.0, 0.1515], ["Si", 0.5, 0.75, 0.1515], ["Si", 0.75, 0.5, 0.1515], ["Si", 0.125, 0.125, 0.1136], ["Si", 0.375, 0.375, 0.1136], ["Si", 0.125, 0.625, 0.1136], ["Si", 0.375, 0.875, 0.1136], ["Si", 0.625, 0.125, 0.1136], ["Si", 0.875, 0.375, 0.1136], ["Si", 0.625, 0.625, 0.1136], ["Si", 0.875, 0.875, 0.1136], ["Si", 0.9962, 0.9987, 0.0766], ["Si", 0.2504, 0.2532, 0.0759], ["Si", 0.9967, 0.4986, 0.0758], ["Si", 0.2512, 0.7499, 0.0755], ["Si", 0.4982, 0.9987, 0.0769], ["Si", 0.7474, 0.2555, 0.0748], ["Si", 0.4959, 0.4984, 0.0744], ["Si", 0.7502, 0.7525, 0.0762], ["Si", 0.1222, 0.375, 0.038], ["Si", 0.3744, 0.1228, 0.0398], ["Si", 0.12, 0.8726, 0.0393], ["Si", 0.3683, 0.6214, 0.036], ["Si", 0.6174, 0.3737, 0.0349], ["Si", 0.8705, 0.1226, 0.0392], ["Si", 0.6215, 0.8751, 0.0391], ["Si", 0.8693, 0.6233, 0.0386], ["Si", 0.0208, 0.2196, 0.0037], ["Si", 0.2286, 0.0158, 0.004], ["Si", 0.0138, 0.7294, 0.0021], ["Si", 0.2185, 0.5197, 0.9977], ["Si", 0.5099, 0.2222, 0.9986], ["Si", 0.7234, 0.0216, 0.002], ["Si", 0.5146, 0.7329, 0.0016], ["Si", 0.7206, 0.5271, 0.0001], ["O", 0.3151, 0.1379, 0.9116], ["O", 0.1142, 0.2942, 0.9262], ["O", 0.8489, 0.2225, 0.5569], ["B", 0.9321, 0.7726, 0.6992], ["B", 0.1436, 0.7655, 0.5981], ["O", 0.4134, 0.4078, 0.4038], ["B", 0.4251, 0.0684, 0.9006], ["B", 0.2854, 0.603, 0.6154], ["O", 0.3758, 0.5009, 0.5234], ["B", 0.607, 0.1111, 0.5001], ["O", 0.0267, 0.9271, 0.4914], ["B", 0.6303, 0.1156, 0.4299], ["O", 0.4049, 0.5443, 0.8542], ["O", 0.4831, 0.0919, 0.5037], ["B", 0.3277, 0.4221, 0.7833], ["Nb", 0.3561, 0.1135, 0.5396], ["O", 0.8835, 0.8863, 0.3824], ["O", 0.478, 0.7164, 0.7271], ["B", 0.4074, 0.4416, 0.491], ["O", 0.5284, 0.4087, 0.4853], ["O", 0.1128, 0.1153, 0.3852], ["O", 0.7387, 0.673, 0.838], ["O", 0.8337, 0.7463, 0.7215], ["B", 0.4002, 0.9078, 0.9525], ["O", 0.2694, 0.2625, 0.5293], ["Nb", 0.432, 0.6799, 0.7752], ["O", 0.2683, 0.729, 0.7739], ["O", 0.1296, 0.1224, 0.9902], ["B", 0.7992, 0.1354, 0.5341], ["B", 0.9373, 0.3836, 0.7581], ["Nb", 0.2881, 0.2963, 0.9287], ["O", 0.6201, 0.1223, 0.9879], ["O", 0.024, 0.4755, 0.7577], ["O", 0.6199, 0.6334, 0.9877], ["B", 0.7019, 0.1067, 0.6986], ["B", 0.4999, 0.5466, 0.8798], ["O", 0.6363, 0.0948, 0.8448], ["O", 0.2374, 0.6876, 0.4162], ["Nb", 0.6602, 0.7331, 0.7236], ["O", 0.2658, 0.45, 0.9612], ["O", 0.8219, 0.4093, 0.7707], ["O", 0.9451, 0.7948, 0.9669], ["Nb", 0.672, 0.5446, 0.6386], ["O", 0.6202, 0.557, 0.5243], ["B", 0.824, 0.4872, 0.4721], ["B", 0.2945, 0.5076, 0.5513], ["O", 0.2167, 0.6614, 0.7128], ["O", 0.4241, 0.2697, 0.9649], ["O", 0.0198, 0.972, 0.5549], ["O", 0.6284, 0.8658, 0.8662], ["O", 0.7786, 0.5765, 0.449], ["O", 0.8102, 0.6191, 0.5528], ["O", 0.1172, 0.8452, 0.4383], ["Nb", 0.5324, 0.9583, 0.833], ["O", 0.7538, 0.3991, 0.6505], ["O", 0.0522, 0.5158, 0.6293], ["O", 0.292, 0.3919, 0.8188], ["O", 0.6787, 0.4357, 0.8347], ["B", 0.6178, 0.1695, 0.875], ["B", 0.9994, 0.3319, 0.9368], ["O", 0.1151, 0.6272, 0.9877], ["B", 0.6311, 0.4594, 0.5008], ["B", 0.0363, 0.9297, 0.4535], ["B", 0.8364, 0.4891, 0.9288], ["O", 0.9032, 0.2901, 0.6839], ["O", 0.9208, 0.6018, 0.8012], ["O", 0.557, 0.4378, 0.8893], ["B", 0.1406, 0.9484, 0.5607], ["O", 0.9488, 0.4817, 0.4762], ["B", 0.787, 0.2958, 0.6701], ["O", 0.2305, 0.9919, 0.5381], ["O", 0.377, 0.4124, 0.6984], ["O", 0.1845, 0.445, 0.5537], ["O", 0.8634, 0.3668, 0.3912], ["O", 0.5134, 0.4773, 0.6512], ["B", 0.183, 0.6936, 0.7474], ["B", 0.9128, 0.0026, 0.6969], ["O", 0.5268, 0.1541, 0.8997], ["O", 0.9499, 0.2778, 0.9678], ["O", 0.7922, 0.9536, 0.9675], ["O", 0.7153, 0.7424, 0.4144], ["O", 0.3222, 0.4141, 0.4649], ["O", 0.2642, 0.3744, 0.7539], ["B", 0.9529, 0.2187, 0.712], ["O", 0.6128, 0.1008, 0.7252], ["B", 0.971, 0.9877, 0.5196], ["B", 0.1693, 0.3254, 0.5413], ["O", 0.1586, 0.4212, 0.6975], ["O", 0.6934, 0.2721, 0.8776], ["B", 0.1487, 0.7255, 0.4406], ["O", 0.8328, 0.6186, 0.6256], ["B", 0.6948, 0.624, 0.4249], ["O", 0.6901, 0.1968, 0.4075], ["O", 0.0311, 0.5206, 0.4155], ["O", 0.4113, 0.1241, 0.5841], ["B", 0.0238, 0.5483, 0.4523], ["B", 0.4015, 0.4672, 0.6653], ["B", 0.3315, 0.3663, 0.4294], ["O", 0.6503, 0.673, 0.6742], ["O", 0.5284, 0.019, 0.7812], ["O", 0.662, 0.1178, 0.4665], ["O", 0.7877, 0.0149, 0.6939], ["O", 0.0662, 0.6891, 0.7616], ["O", 0.9933, 0.6738, 0.6846], ["O", 0.5398, 0.6535, 0.8946], ["O", 0.6998, 0.2095, 0.6768], ["O", 0.1784, 0.8805, 0.5915], ["O", 0.674, 0.1336, 0.5316], ["B", 0.6899, 0.5867, 0.5545], ["B", 0.9468, 0.2988, 0.5568], ["O", 0.8036, 0.8149, 0.9179], ["O", 0.7851, 0.5714, 0.9054], ["Nb", 0.9394, 0.5746, 0.5883], ["O", 0.6531, 0.6202, 0.7653], ["O", 0.4576, 0.8032, 0.9659], ["O", 0.9829, 0.0099, 0.4304], ["O", 0.866, 0.0519, 0.5145], ["O", 0.5439, 0.0355, 0.4169], ["O", 0.2525, 0.2747, 0.4202], ["B", 0.645, 0.3815, 0.8682], ["O", 0.7464, 0.4138, 0.4922], ["O", 0.3244, 0.5854, 0.5808], ["O", 0.3135, 0.3766, 0.8836], ["O", 0.3035, 0.5277, 0.6466], ["O", 0.0546, 0.705, 0.5793], ["B", 0.3365, 0.4375, 0.8514], ["O", 0.9865, 0.0989, 0.7062], ["O", 0.4521, 0.9657, 0.9242], ["O", 0.6392, 0.8922, 0.7401], ["O", 0.0591, 0.2654, 0.5428], ["O", 0.2098, 0.6994, 0.6266], ["O", 0.7893, 0.4724, 0.9639], ["O", 0.3838, 0.8726, 0.393], ["O", 0.9375, 0.421, 0.9179], ["O", 0.5975, 0.5585, 0.4117], ["O", 0.4207, 0.5054, 0.7783], ["B", 0.8476, 0.8548, 0.951], ["B", 0.0044, 0.5884, 0.7734], ["Nb", 0.7007, 0.7189, 0.8862], ["O", 0.2925, 0.9467, 0.9693], ["Nb", 0.757, 0.5417, 0.8017], ["O", 0.631, 0.575, 0.5887], ["O", 0.97, 0.2687, 0.746], ["O", 0.9676, 0.8896, 0.6915], ["O", 0.4945, 0.7857, 0.8094], ["B", 0.2667, 0.4017, 0.7169], ["O", 0.0915, 0.645, 0.4651], ["B", 0.5915, 0.0063, 0.7495], ["O", 0.4068, 0.0152, 0.8612], ["O", 0.9301, 0.411, 0.573], ["Nb", 0.1248, 0.5707, 0.6725]]}, "structure_after_r2scan": {"lattice_angstrom": [[10.88, 0.0, 0.0], [0.0, 10.88, 0.0], [0.0, 0.0, 35.918]], "sites_fractional": [["Si", 0.9969, 0.9998, 0.3827], ["Si", 0.2127, 0.2174, 0.3778], ["Si", 0.9696, 0.4692, 0.3761], ["Si", 0.2853, 0.7702, 0.3785], ["Si", 0.4832, 0.9801, 0.3774], ["Si", 0.7682, 0.2661, 0.3735], ["Si", 0.5099, 0.4939, 0.3797], ["Si", 0.7762, 0.7868, 0.374], ["Si", 0.1225, 0.372, 0.3405], ["Si", 0.3715, 0.1246, 0.3423], ["Si", 0.1273, 0.8731, 0.3442], ["Si", 0.3868, 0.6252, 0.3418], ["Si", 0.6259, 0.3754, 0.3385], ["Si", 0.8806, 0.122, 0.3404], ["Si", 0.6256, 0.8816, 0.3382], ["Si", 0.8736, 0.6252, 0.3409], ["Si", 0.0002, 0.2489, 0.3021], ["Si", 0.2482, 0.9976, 0.304], ["Si", 0.0044, 0.7497, 0.3042], ["Si", 0.2522, 0.5014, 0.3045], ["Si", 0.4971, 0.2475, 0.3033], ["Si", 0.752, 0.0052, 0.302], ["Si", 0.5032, 0.7504, 0.3023], ["Si", 0.75, 0.5029, 0.3022], ["Si", 0.125, 0.125, 0.265], ["Si", 0.375, 0.375, 0.265], ["Si", 0.125, 0.625, 0.265], ["Si", 0.375, 0.875, 0.265], ["Si", 0.625, 0.125, 0.265], ["Si", 0.875, 0.375, 0.265], ["Si", 0.625, 0.625, 0.265], ["Si", 0.875, 0.875, 0.265], ["Si", 0.0, 0.0, 0.2272], ["Si", 0.25, 0.25, 0.2272], ["Si", 0.0, 0.5, 0.2272], ["Si", 0.25, 0.75, 0.2272], ["Si", 0.5, 0.0, 0.2272], ["Si", 0.75, 0.25, 0.2272], ["Si", 0.5, 0.5, 0.2272], ["Si", 0.75, 0.75, 0.2272], ["Si", 0.125, 0.375, 0.1893], ["Si", 0.375, 0.125, 0.1893], ["Si", 0.125, 0.875, 0.1893], ["Si", 0.375, 0.625, 0.1893], ["Si", 0.625, 0.375, 0.1893], ["Si", 0.875, 0.125, 0.1893], ["Si", 0.625, 0.875, 0.1893], ["Si", 0.875, 0.625, 0.1893], ["Si", 0.0, 0.25, 0.1515], ["Si", 0.25, 0.0, 0.1515], ["Si", 0.0, 0.75, 0.1515], ["Si", 0.25, 0.5, 0.1515], ["Si", 0.5, 0.25, 0.1515], ["Si", 0.75, 0.0, 0.1515], ["Si", 0.5, 0.75, 0.1515], ["Si", 0.75, 0.5, 0.1515], ["Si", 0.125, 0.125, 0.1136], ["Si", 0.375, 0.375, 0.1136], ["Si", 0.125, 0.625, 0.1136], ["Si", 0.375, 0.875, 0.1136], ["Si", 0.625, 0.125, 0.1136], ["Si", 0.875, 0.375, 0.1136], ["Si", 0.625, 0.625, 0.1136], ["Si", 0.875, 0.875, 0.1136], ["Si", 0.9976, 0.9978, 0.0765], ["Si", 0.2512, 0.2527, 0.0759], ["Si", 0.9976, 0.4979, 0.0758], ["Si", 0.2528, 0.7493, 0.0755], ["Si", 0.4987, 0.9985, 0.0768], ["Si", 0.7485, 0.2554, 0.075], ["Si", 0.4969, 0.4984, 0.0744], ["Si", 0.7509, 0.7523, 0.0763], ["Si", 0.1236, 0.3748, 0.0377], ["Si", 0.3764, 0.124, 0.0395], ["Si", 0.1237, 0.8733, 0.0391], ["Si", 0.3714, 0.6228, 0.0355], ["Si", 0.6207, 0.3754, 0.0347], ["Si", 0.8733, 0.1242, 0.0392], ["Si", 0.6236, 0.8758, 0.0391], ["Si", 0.8718, 0.6247, 0.0387], ["Si", 0.0246, 0.2189, 0.0032], ["Si", 0.2328, 0.016, 0.0036], ["Si", 0.0179, 0.7293, 0.0027], ["Si", 0.2205, 0.5201, 0.9983], ["Si", 0.5141, 0.2236, 0.999], ["Si", 0.7258, 0.0237, 0.0029], ["Si", 0.519, 0.7344, 0.0013], ["Si", 0.7241, 0.5294, 0.0003], ["O", 0.3245, 0.1433, 0.9107], ["O", 0.1211, 0.2959, 0.9243], ["O", 0.8555, 0.2264, 0.5534], ["B", 0.9683, 0.7953, 0.699], ["B", 0.1635, 0.7617, 0.5957], ["O", 0.411, 0.4049, 0.4006], ["B", 0.4333, 0.0737, 0.9011], ["B", 0.3113, 0.6024, 0.6144], ["O", 0.38, 0.508, 0.5198], ["B", 0.6125, 0.1116, 0.498], ["O", 0.0289, 0.9264, 0.4909], ["B", 0.635, 0.1143, 0.4281], ["O", 0.4207, 0.5517, 0.8563], ["O", 0.4881, 0.0918, 0.5013], ["B", 0.3272, 0.4463, 0.7842], ["Nb", 0.3626, 0.1131, 0.5373], ["O", 0.8818, 0.8843, 0.3834], ["O", 0.515, 0.7395, 0.7281], ["B", 0.4131, 0.4411, 0.4888], ["O", 0.5331, 0.4032, 0.4847], ["O", 0.1124, 0.1125, 0.3845], ["O", 0.7684, 0.6852, 0.8395], ["O", 0.8656, 0.7562, 0.7169], ["B", 0.4074, 0.9123, 0.9526], ["O", 0.2801, 0.2665, 0.5299], ["Nb", 0.4191, 0.7263, 0.7707], ["O", 0.2758, 0.8204, 0.765], ["O", 0.1332, 0.1216, 0.9892], ["B", 0.8032, 0.136, 0.5325], ["B", 0.0016, 0.4091, 0.771], ["Nb", 0.2952, 0.3006, 0.9292], ["O", 0.6232, 0.1234, 0.9875], ["O", 0.0788, 0.5098, 0.7688], ["O", 0.6251, 0.636, 0.9864], ["B", 0.7272, 0.1099, 0.7044], ["B", 0.5164, 0.5525, 0.8812], ["O", 0.638, 0.1005, 0.8411], ["O", 0.2446, 0.6907, 0.4161], ["Nb", 0.6959, 0.735, 0.7265], ["O", 0.2678, 0.45, 0.9613], ["O", 0.8873, 0.4199, 0.7861], ["O", 0.9496, 0.7964, 0.9675], ["Nb", 0.7035, 0.5477, 0.6423], ["O", 0.6338, 0.5292, 0.529], ["B", 0.8285, 0.488, 0.469], ["B", 0.3031, 0.5082, 0.5486], ["O", 0.2499, 0.6961, 0.7115], ["O", 0.4331, 0.2732, 0.9641], ["O", 0.0278, 0.9719, 0.5543], ["O", 0.6408, 0.8691, 0.8652], ["O", 0.7836, 0.5837, 0.4481], ["O", 0.8361, 0.58, 0.553], ["O", 0.1191, 0.8453, 0.4378], ["Nb", 0.5398, 0.9584, 0.8335], ["O", 0.7866, 0.4097, 0.6615], ["O", 0.0831, 0.5181, 0.6316], ["O", 0.3109, 0.403, 0.8194], ["O", 0.6964, 0.4511, 0.8349], ["B", 0.6242, 0.1745, 0.872], ["B", 0.0071, 0.3317, 0.9361], ["O", 0.1171, 0.6267, 0.987], ["B", 0.6394, 0.4476, 0.5003], ["B", 0.0381, 0.929, 0.4528], ["B", 0.8457, 0.4918, 0.93], ["O", 0.9154, 0.311, 0.7037], ["O", 0.9368, 0.6501, 0.7954], ["O", 0.5748, 0.4428, 0.8891], ["B", 0.1492, 0.9475, 0.559], ["O", 0.953, 0.4805, 0.473], ["B", 0.8098, 0.3096, 0.6833], ["O", 0.2362, 0.9927, 0.5355], ["O", 0.4019, 0.4162, 0.6985], ["O", 0.1891, 0.4504, 0.5502], ["O", 0.8653, 0.3692, 0.3905], ["O", 0.5428, 0.4736, 0.6519], ["B", 0.2011, 0.7484, 0.7421], ["B", 0.9443, 0.0217, 0.7069], ["O", 0.5361, 0.1585, 0.8974], ["O", 0.9565, 0.275, 0.9663], ["O", 0.7965, 0.9575, 0.9681], ["O", 0.7027, 0.738, 0.4112], ["O", 0.3287, 0.4138, 0.4626], ["O", 0.2972, 0.3754, 0.7544], ["B", 0.9849, 0.2401, 0.7275], ["O", 0.6305, 0.0862, 0.7272], ["B", 0.9743, 0.9845, 0.5195], ["B", 0.1763, 0.329, 0.5389], ["O", 0.1868, 0.4516, 0.7015], ["O", 0.7032, 0.2748, 0.8732], ["B", 0.1538, 0.7262, 0.44], ["O", 0.8632, 0.6133, 0.6259], ["B", 0.6936, 0.6208, 0.424], ["O", 0.6933, 0.1984, 0.4067], ["O", 0.035, 0.5272, 0.413], ["O", 0.4196, 0.1163, 0.5813], ["B", 0.0284, 0.5497, 0.45], ["B", 0.4312, 0.4721, 0.666], ["B", 0.3331, 0.3637, 0.4273], ["O", 0.6761, 0.6767, 0.6757], ["O", 0.5291, 0.0007, 0.7795], ["O", 0.6691, 0.1128, 0.4648], ["O", 0.8212, 0.0269, 0.6995], ["O", 0.0865, 0.7254, 0.756], ["O", 0.0317, 0.7089, 0.6791], ["O", 0.5579, 0.6587, 0.8962], ["O", 0.7249, 0.2185, 0.6853], ["O", 0.1904, 0.8794, 0.589], ["O", 0.6779, 0.1389, 0.5294], ["B", 0.7141, 0.5589, 0.5569], ["B", 0.9593, 0.2932, 0.5575], ["O", 0.8165, 0.8266, 0.9174], ["O", 0.7981, 0.5793, 0.907], ["Nb", 0.97, 0.5574, 0.59], ["O", 0.6994, 0.6043, 0.7613], ["O", 0.4638, 0.8064, 0.9653], ["O", 0.9835, 0.0091, 0.43], ["O", 0.8652, 0.043, 0.5159], ["O", 0.5478, 0.0355, 0.4152], ["O", 0.2529, 0.2721, 0.4193], ["B", 0.6597, 0.3886, 0.8668], ["O", 0.751, 0.4088, 0.4869], ["O", 0.341, 0.5719, 0.58], ["O", 0.3273, 0.3825, 0.8844], ["O", 0.3366, 0.5395, 0.6473], ["O", 0.0783, 0.6952, 0.5779], ["B", 0.3522, 0.4459, 0.853], ["O", 0.008, 0.118, 0.7217], ["O", 0.4627, 0.9732, 0.925], ["O", 0.6884, 0.8891, 0.7502], ["O", 0.0661, 0.2689, 0.5384], ["O", 0.2386, 0.7034, 0.6237], ["O", 0.7954, 0.4732, 0.9642], ["O", 0.3851, 0.8755, 0.3919], ["O", 0.9446, 0.4233, 0.9178], ["O", 0.6001, 0.5454, 0.4132], ["O", 0.3763, 0.5614, 0.7777], ["B", 0.8551, 0.8609, 0.9523], ["B", 0.035, 0.6278, 0.7738], ["Nb", 0.7176, 0.7258, 0.8878], ["O", 0.2979, 0.95, 0.9682], ["Nb", 0.7898, 0.5561, 0.8044], ["O", 0.6594, 0.5649, 0.5917], ["O", 0.0381, 0.298, 0.7568], ["O", 0.0071, 0.9148, 0.6995], ["O", 0.497, 0.7821, 0.8109], ["B", 0.2939, 0.4145, 0.7185], ["O", 0.0969, 0.6443, 0.464], ["B", 0.6141, 0.993, 0.7526], ["O", 0.4137, 0.0129, 0.8613], ["O", 0.9557, 0.3858, 0.5829], ["Nb", 0.1589, 0.5935, 0.6722]]}, "definitions": "The barrier for holes is the channel's valence edge less the insulator's, and that for electrons is the insulator's conduction edge less the channel's. By our own rule, the glass's valence edge passes over one filled level for every 20 anions, which in oxides usually puts it 0.2 to 0.7 eV under the highest, and with nitrogen can put it further. Its conduction edge passes over up to as many empty levels that are spread over fewer than ten atoms.", "notes_on_the_results": {"why_null": "Most of this design's stacks have no gap, so charge can cross their interfaces and pin the line-up. The mean barriers are left null, as are those of each stack with no gap."}, "run_times": ["r²SCAN and HSE06 on the channel's crystal in our DFT code (8 atoms): 26 s on 16 vCPUs (Intel Xeon).", "melt, quench and vibrations of the glass with PET-MAD, 6 runs (119 atoms): 2,079 to 3,097 s each on 4 vCPUs (AMD EPYC, Intel Xeon).", "r²SCAN relaxation of the glass in our DFT code, 6 runs (119 atoms): 499 to 1,182 s each on 16 vCPUs (AMD EPYC, Intel Xeon).", "levels of the glass in our DFT code, once with HSE06 and twice with dielectric-dependent PBE0, 6 runs (119 atoms): 272 to 757 s each on 16 vCPUs (AMD EPYC, Intel Xeon).", "melt and quench of the insulator on the channel with PET-MAD, 10 runs (239 atoms): 668 to 5,794 s each on 16 vCPUs (AMD EPYC, Intel Xeon).", "r²SCAN relaxation of the stack in our DFT code, 10 runs (239 atoms): 198 to 500 s each on 16 vCPUs (AMD EPYC, Intel Xeon)."]}